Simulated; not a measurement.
{"guest": "C", "face": "Ru(10-10)", "about": "C in place of Ru, from the face inwards. That bears on whether it gathers at the face of a growing film of Ru, or is buried in it.", "method": "Plane-wave PAW DFT in VASP 6.6.1, with its usual datasets at 450 eV. rev-vdW-DF2 made the structures, from the proposals of the learned potential PET-MAD. RPBE, BEEF-vdW and r²SCAN+rVV10 are single points on those, with all lengths scaled to each one's own lattice. The face is an ideal one, in a small cell with no other defect, and energies are electronic unless they say otherwise. The slab is Ru60, 10.0 Å thick with its lowest 18 atoms held, in a cell of 0.69 nm² by 23.7 Å. Its k-mesh is 3×3 for structures and 4×4 shifted for energies, which are extrapolated from a Gaussian smearing of 0.2 eV, and have a dipole correction. The slab's runs have no spin, and each state was tested for a magnet from one start in rev-vdW-DF2. Against rev-vdW-DF2's, lengths are +0.9% in RPBE, +0.8% in BEEF-vdW, -0.3% in r²SCAN+rVV10. The guest is counted from CH4 less 2 H2, in the gas, and the atom that it replaces from solid Ru.", "search": "One Ru atom was replaced in each of 4 of its planes. At each site, PET-MAD relaxed 32 starts up to 1.5 Å off the site, and DFT the lowest one or two that stayed within 2.4 Å of it and left the other atoms on theirs. Any structure in which whole planes of the film had slid was set aside, even if lower, since these values are for the unfaulted film. The guest may be lower between the atoms, on top of the face, or where a neighbour has filled the site, none of which is sought here, and nor is any barrier.", "known_errors": ["Our check against measurements, mostly quoted ones, had only lone atoms in pure metals, with no halogen and only two on a lattice site. It added the interstitials' zero-point energies. For the deepest H's energy against the enthalpy of solution in the bulk, in 14 cases (H), rev-vdW-DF2 was off by a mean 0.11 eV (24% of their mean size), and by 21% in the changes between them, which met our mark. The first figure is 42% in RPBE, 52% in BEEF-vdW and 23% in r²SCAN+rVV10. For the face's state against the deepest, beside the enthalpy of segregation, in 15 cases (C, S, Si and H), rev-vdW-DF2 was off by a mean 0.29 eV (23% of their mean size), and by 56% in the changes between them, which missed our mark. The first figure is 25% in RPBE, 25% in BEEF-vdW and 30% in r²SCAN+rVV10. Those on a lattice site were off by 0.70 eV (50%) and 0.75 eV (79%), against measurements that we had marked beforehand as weak.", "In random samples, the differences between a case's states and tops moved by a mean 0.01 eV (1% of their mean size) and at most 0.10 eV, in 174 cases, with two more k-points each way in rev-vdW-DF2. Lone atoms' formation energies then moved by a mean 0.01 eV (1% of their mean size) and at most 0.14 eV, in 171 cases. The Bader charges' grid wasn't tested.", "Our DFT code, a second code with its own datasets, differed on the energies between states and tops by a mean 0.02 eV (1% of their mean size) and at most 0.14 eV, in 122 cases, and in r²SCAN+rVV10 by a mean 0.02 eV (1% of their mean size) and at most 0.15 eV, in 122 cases. It didn't repeat the formation energies.", "On lattice sites, a larger slab moved those differences in rev-vdW-DF2 by a mean 0.11 eV (13% of their mean size) and at most 0.53 eV, in 18 cases, and the formation energies by a mean 0.09 eV (5% of their mean size) and at most 0.59 eV, in 20 cases.", "Between the atoms, a larger slab moved those differences in rev-vdW-DF2 by a mean 0.08 eV (4% of their mean size) and at most 0.37 eV, in 9 cases, and the formation energies by a mean 0.05 eV (4% of their mean size) and at most 0.20 eV, in 9 cases.", "With three times the starts, on the same potential, 1 of 119 states and 1 of 15 tops were new or over 0.05 eV lower."], "sites": [{"site_under_the_outermost_atoms_Å": 0.0, "the_guest_lies": "beside or over the vacancy, rather than in it", "formation_energy_eV": {"rev-vdW-DF2": 2.41, "RPBE": 2.79, "BEEF-vdW": 2.53, "r²SCAN+rVV10": 2.63, "range": "0.38 eV, 15% of their mean size", "signs": "agree"}, "energy_over_that_at_4.6_Å_eV": {"rev-vdW-DF2": -2.15, "RPBE": -1.88, "BEEF-vdW": -2.02, "r²SCAN+rVV10": -2.19, "range": "0.31 eV, 15% of their mean size", "signs": "agree"}, "in_rev-vdW-DF2": {"move_off_the_site_Å": 0.89, "height_over_the_clean_face's_outermost_atoms_Å": -0.72, "nearest_neighbours_Å": {"Ru": [2.05, 2.05, 2.11, 2.11]}, "bader_charge_e": -0.68, "largest_move_of_a_film_atom_Å": 0.1, "it_and_its_neighbours_Å": "C 0.00 0.00 -0.72; Ru 1.34 1.55 -0.68; Ru -1.34 1.55 -0.68; Ru 1.34 -0.53 -2.26; Ru -1.34 -0.53 -2.26"}}, {"site_under_the_outermost_atoms_Å": 0.7, "the_guest_lies": "beside or over the vacancy, rather than in it", "formation_energy_eV": {"rev-vdW-DF2": 2.88, "RPBE": 3.1, "BEEF-vdW": 2.91, "r²SCAN+rVV10": 3.02, "range": "0.22 eV, 7% of their mean size", "signs": "agree"}, "energy_over_that_at_4.6_Å_eV": {"rev-vdW-DF2": -1.68, "RPBE": -1.58, "BEEF-vdW": -1.65, "r²SCAN+rVV10": -1.8, "range": "0.22 eV, 13% of their mean size", "signs": "agree"}, "in_rev-vdW-DF2": {"move_off_the_site_Å": 1.43, "height_over_the_clean_face's_outermost_atoms_Å": 0.25, "nearest_neighbours_Å": {"Ru": [1.92, 1.92, 2.08]}, "bader_charge_e": -0.57, "largest_move_of_a_film_atom_Å": 0.26, "it_and_its_neighbours_Å": "C 0.00 0.00 0.25; Ru 0.18 -1.89 -0.02; Ru 0.18 1.89 -0.02; Ru 1.84 0.00 -0.71"}}, {"site_under_the_outermost_atoms_Å": 3.0, "the_guest_lies": "beside or over the vacancy, rather than in it", "formation_energy_eV": {"rev-vdW-DF2": 4.43, "RPBE": 4.54, "BEEF-vdW": 4.41, "r²SCAN+rVV10": 4.66, "range": "0.25 eV, 6% of their mean size", "signs": "agree"}, "energy_over_that_at_4.6_Å_eV": {"rev-vdW-DF2": -0.13, "RPBE": -0.14, "BEEF-vdW": -0.15, "r²SCAN+rVV10": -0.16, "range": "0.03 eV, 21% of their mean size", "signs": "agree"}, "in_rev-vdW-DF2": {"move_off_the_site_Å": 1.65, "height_over_the_clean_face's_outermost_atoms_Å": -3.69, "nearest_neighbours_Å": {"Ru": [1.96, 1.98, 1.98, 1.99, 2.17]}, "bader_charge_e": -0.67, "largest_move_of_a_film_atom_Å": 0.1, "it_and_its_neighbours_Å": "C 0.00 0.00 -3.69; Ru 0.15 1.24 -2.17; Ru 0.15 -0.96 -5.41; Ru -1.24 1.24 -4.61; Ru 1.59 -0.94 -2.94; Ru 1.53 1.24 -4.59"}}, {"site_under_the_outermost_atoms_Å": 4.6, "the_guest_lies": "beside or over the vacancy, rather than in it", "formation_energy_eV": {"rev-vdW-DF2": 4.56, "RPBE": 4.68, "BEEF-vdW": 4.56, "r²SCAN+rVV10": 4.82, "range": "0.26 eV, 6% of their mean size", "signs": "agree"}, "in_rev-vdW-DF2": {"move_off_the_site_Å": 1.58, "height_over_the_clean_face's_outermost_atoms_Å": -3.92, "nearest_neighbours_Å": {"Ru": [1.98, 1.98, 1.99, 2.0, 2.21]}, "bader_charge_e": -0.67, "largest_move_of_a_film_atom_Å": 0.1, "it_and_its_neighbours_Å": "C 0.00 0.00 -3.92; Ru 0.19 1.29 -5.41; Ru 0.15 -0.91 -2.17; Ru 1.62 -0.90 -4.64; Ru -1.20 1.29 -2.98; Ru 1.54 1.28 -2.99"}}], "run_times": ["rev-vdW-DF2 single points on a crystal at several volumes in VASP (2 atoms): 370 s on 16 vCPUs (AMD EPYC).", "RPBE single points on a crystal at several volumes in VASP (2 atoms): 45 s on 16 vCPUs (AMD EPYC).", "BEEF-vdW single points on a crystal at several volumes in VASP (2 atoms): 384 s on 16 vCPUs (AMD EPYC).", "r²SCAN+rVV10 single points on a crystal at several volumes in VASP (2 atoms): 132 s on 16 vCPUs (AMD EPYC).", "a search with the learned potential PET-MAD, 5 runs (60 atoms): 47 to 91 s each on 16 vCPUs (AMD EPYC, Intel Xeon).", "rev-vdW-DF2 relaxation of a slab in VASP, with the learned potential PET-MAD choosing the steps, 10 runs (60 atoms): 1,134 to 2,305 s each on 16 vCPUs (AMD EPYC, Intel Xeon).", "rev-vdW-DF2 single point on a slab in VASP, with Bader's charges by critic2, 7 runs (60 atoms): 888 to 1,452 s each on 16 vCPUs (AMD EPYC, Intel Xeon).", "RPBE, BEEF-vdW and r²SCAN+rVV10 single points on a slab in VASP, 5 runs (60 atoms): 2,669 to 5,222 s each on 16 vCPUs (AMD EPYC, Intel Xeon).", "rev-vdW-DF2 test for spin in VASP, 5 runs (60 atoms): 1,815 to 10,192 s each on 16 vCPUs (AMD EPYC, Intel Xeon).", "rev-vdW-DF2 relaxation of a molecule, and its single points in four functionals, in VASP, 2 runs (2 to 5 atoms): 132 to 153 s each on 16 vCPUs (AMD EPYC)."]}